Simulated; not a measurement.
{"material": "amorphous Tb₂O₃ on monolayer WS₂", "family": "amorphous insulators on monolayer channels", "design": {"channel": "WS2", "host": "Tb", "guest": null, "share": 0.3, "nitrogen": 0}, "what": "one periodic stack of partly crystallised Tb₂O₃ and monolayer WS₂, with two interfaces", "formula": "Tb42W12H8O67S24", "method": "A stack is periodic, with one perfect trigonal prismatic sheet of 12 formula units between the two faces of a film of the insulator. The film was melted and quenched alone by the learned potential PET-MAD, with every mass set to 25 u, and four hydrogens on each face, which extra anions balance (two H₂O in an oxide). Restraints kept it within 21 Å, the anions apart, and each hydrogen on an anion near its face. That potential, with D3's dispersion, laid the sheet on the film and set the stack's height. Then r²SCAN+rVV10 relaxed its atoms for up to about eight steps at Γ, and r²SCAN at one other k-point lined up the sheet and the film's middle by the potentials at their atoms. The insulator's edges are medians over 6 cells of the glass alone, which PET-MAD quenched and r²SCAN relaxed. They are from PBE0 with 1/ε∞ of exact exchange, in one snapshot of PET-MAD's zero-point and 300 K vibrations. The sheet is cut from the 2H crystal, as r²SCAN+rVV10 relaxes that. Its edges are the free sheet's in HSE06, each moved as spin–orbit coupling moves r²SCAN's. The code is our DFT code, but for the crystal, the spin–orbit shifts and the glass's ε∞, which are VASP's.", "check_against_measurements": {"summary": "This method failed its check, against 20 barriers for holes by photoemission on MoS₂ and WS₂ of one or more layers. A change of insulator was 1.31 eV off (root mean square), where 0.5 was allowed and predicting no change gives 1.28. The values were 1.0 eV off, and the worst, one each of TiO₂ and ZnO, 2.5 eV. Three changes of channel on silica were 0.95 eV off, against 0.57. Six conduction edges by internal photoemission were from 0.4 eV too low to 1.4 eV too high. These figures are from before hydrogen was tethered to the anions in the melt. The channel's gap, which the barrier for electrons subtracts, is unchecked, as are the density, the permittivity and the bonds.", "properties": {}}, "known_limit": "Where our DFT code holds a lanthanide's 4f shell in the core, it uses pslibrary's PAW files with an added f projector. That projector was set by agreement with VASP, so a repeat in VASP isn't wholly independent.", "caveats": ["The barriers rest on the dipoles of the film's faces, which the potential and the assumed amount of hydrogen set, and the standard errors leave that out. The potential feels no long-range field, and nothing keeps a film unpolarised. So a stack's barriers are for the film's middle, between faces whose own can differ by 2 eV. An insulator that is grown on a sheet may meet it quite differently, and its screening of the sheet's gap isn't included.", "A stack has a gap if r²SCAN gives it over 0.3 eV at its one k-point. The others are averaged in, and the mean is unsound if they are the majority.", "The learned potential treated Tb as Y. DFT has Tb with its 4f shell in the core, so the edges leave out any 4f levels.", "By our own rule, a cell is partly crystallised if its cations' strongest Bragg peak is over half a perfect crystal's. Glassy ones have 0.15 to 0.4 of it, and some lie between.", "The hybrid's gaps of these glasses can miss those of real films by about 2 eV either way. Silica's is 9.9 eV against a measured 8.9 (Afanas'ev and Stesmans, 2000).", "The quick quench leaves defects in some films, such as molecules of water, or silicon with under four anions."], "this_stack": {"electron_barrier_ev": 2.898, "hole_barrier_ev": 0.17, "r2scan_gap_at_one_k_point_ev": 1.343}, "mean_of_all_stacks": {"electron_barrier_ev": 2.764, "hole_barrier_ev": 0.304, "percent_with_a_gap": 100.0}, "partly_crystallised": true, "strongest_bragg_peak_of_the_cations": 0.676, "closest_pair_across_without_hydrogen": {"atoms": "S–O", "angstrom": 2.86}, "hydrogens_on_no_anion": 0, "oxygens_with_two_or_more_hydrogens": 0, "quench_ps": 13.8, "structure_from_learned_potential": {"lattice_angstrom": [[10.97, 0.0, 0.0], [-5.485, 9.5, 0.0], [0.0, 0.0, 23.554]], "sites_fractional": [["W", 0.1696, 0.6721, 0.0619], ["S", 0.8388, 0.3386, 0.9934], ["S", 0.8327, 0.3357, 0.1269], ["W", 0.3366, 0.005, 0.0593], ["S", 0.0042, 0.6715, 0.9949], ["S", 0.0017, 0.6706, 0.1275], ["W", 0.1701, 0.1715, 0.0611], ["S", 0.8372, 0.8375, 0.9943], ["S", 0.8356, 0.8372, 0.1274], ["W", 0.337, 0.5051, 0.0615], ["S", 0.0027, 0.1732, 0.9962], ["S", 0.0031, 0.1712, 0.1277], ["W", 0.5028, 0.8366, 0.0598], ["S", 0.1703, 0.5068, 0.9966], ["S", 0.1699, 0.5046, 0.128], ["W", 0.5032, 0.3378, 0.0592], ["S", 0.1685, 0.0045, 0.9944], ["S", 0.1712, 0.0053, 0.1268], ["W", 0.6696, 0.6708, 0.0606], ["S", 0.3344, 0.3382, 0.9942], ["S", 0.3379, 0.3379, 0.1269], ["W", 0.8382, 0.0035, 0.0606], ["S", 0.502, 0.6696, 0.9943], ["S", 0.5037, 0.6723, 0.1272], ["W", 0.6703, 0.1714, 0.0585], ["S", 0.3352, 0.836, 0.9942], ["S", 0.3386, 0.841, 0.1266], ["W", 0.836, 0.5039, 0.0604], ["S", 0.5035, 0.1717, 0.9921], ["S", 0.5036, 0.1704, 0.1242], ["W", 0.0028, 0.8376, 0.0612], ["S", 0.6703, 0.5046, 0.9933], ["S", 0.6688, 0.5036, 0.1262], ["W", 0.0024, 0.3387, 0.0619], ["S", 0.6715, 0.0032, 0.9933], ["S", 0.6717, 0.0045, 0.124], ["O", 0.5206, 0.291, 0.2383], ["Tb", 0.9895, 0.1628, 0.5788], ["O", 0.1833, 0.8253, 0.3434], ["Tb", 0.6328, 0.3902, 0.6778], ["O", 0.7978, 0.8621, 0.3614], ["O", 0.4902, 0.4777, 0.7002], ["O", 0.3001, 0.0511, 0.5433], ["O", 0.8116, 0.7508, 0.6929], ["O", 0.0932, 0.192, 0.4928], ["Tb", 0.2602, 0.8351, 0.5557], ["O", 0.5618, 0.8285, 0.4446], ["O", 0.9029, 0.3607, 0.8139], ["O", 0.0569, 0.9239, 0.4146], ["O", 0.2815, 0.392, 0.7986], ["Tb", 0.6763, 0.3584, 0.4321], ["O", 0.6792, 0.4711, 0.7858], ["O", 0.2277, 0.0438, 0.2725], ["O", 0.2139, 0.8027, 0.4613], ["Tb", 0.9922, 0.2291, 0.301], ["O", 0.6371, 0.3785, 0.3421], ["Tb", 0.3251, 0.6936, 0.4334], ["O", 0.9596, 0.1361, 0.7837], ["Tb", 0.0316, 0.5779, 0.3284], ["Tb", 0.8739, 0.7619, 0.5973], ["Tb", 0.9118, 0.9927, 0.4452], ["O", 0.729, 0.5776, 0.4379], ["Tb", 0.5679, 0.7, 0.6728], ["O", 0.6524, 0.2239, 0.7362], ["Tb", 0.2628, 0.5012, 0.5542], ["Tb", 0.3994, 0.2721, 0.3191], ["O", 0.9698, 0.1995, 0.6689], ["Tb", 0.1531, 0.5127, 0.8138], ["Tb", 0.6888, 0.2561, 0.282], ["O", 0.6692, 0.932, 0.7047], ["Tb", 0.8902, 0.1755, 0.8608], ["O", 0.238, 0.2847, 0.5996], ["O", 0.466, 0.8231, 0.3296], ["Tb", 0.917, 0.999, 0.7105], ["O", 0.4564, 0.0829, 0.341], ["O", 0.2203, 0.8549, 0.647], ["Tb", 0.8875, 0.4588, 0.5884], ["O", 0.5338, 0.102, 0.4561], ["Tb", 0.6029, 0.8778, 0.5328], ["O", 0.4018, 0.9147, 0.7443], ["Tb", 0.6171, 0.5656, 0.5161], ["O", 0.0404, 0.896, 0.7946], ["O", 0.3341, 0.5953, 0.6412], ["O", 0.5073, 0.9699, 0.5861], ["Tb", 0.2419, 0.3722, 0.6905], ["Tb", 0.8896, 0.3123, 0.7189], ["O", 0.5962, 0.6825, 0.2717], ["O", 0.5396, 0.3395, 0.5064], ["O", 0.3376, 0.7643, 0.8553], ["Tb", 0.2372, 0.0696, 0.6386], ["O", 0.7498, 0.1147, 0.3281], ["O", 0.0013, 0.2173, 0.393], ["O", 0.8809, 0.5092, 0.6884], ["O", 0.8959, 0.6742, 0.313], ["O", 0.7337, 0.2545, 0.6282], ["O", 0.1744, 0.4873, 0.4662], ["Tb", 0.2485, 0.6986, 0.6995], ["Tb", 0.5648, 0.8699, 0.7945], ["Tb", 0.6213, 0.2484, 0.8208], ["O", 0.9248, 0.489, 0.4134], ["O", 0.119, 0.4658, 0.7236], ["O", 0.0322, 0.3832, 0.5648], ["O", 0.0121, 0.6846, 0.5528], ["Tb", 0.3089, 0.2398, 0.5103], ["O", 0.4502, 0.4913, 0.3591], ["Tb", 0.5133, 0.5353, 0.7911], ["O", 0.2247, 0.6684, 0.2517], ["O", 0.0945, 0.3693, 0.8885], ["O", 0.6637, 0.748, 0.8074], ["Tb", 0.7031, 0.9067, 0.2818], ["O", 0.0012, 0.9831, 0.6216], ["Tb", 0.5742, 0.1834, 0.5506], ["O", 0.396, 0.4717, 0.4936], ["Tb", 0.1862, 0.1667, 0.8083], ["O", 0.7161, 0.5211, 0.5951], ["O", 0.9298, 0.021, 0.2666], ["O", 0.3131, 0.2106, 0.4101], ["Tb", 0.9593, 0.3278, 0.4685], ["O", 0.5743, 0.0275, 0.2381], ["O", 0.3755, 0.1354, 0.8254], ["Tb", 0.3469, 0.9069, 0.2801], ["O", 0.6411, 0.7341, 0.5851], ["O", 0.0289, 0.0674, 0.8806], ["Tb", 0.6831, 0.6174, 0.3465], ["O", 0.113, 0.6884, 0.7766], ["Tb", 0.5533, 0.0504, 0.6743], ["O", 0.2272, 0.329, 0.299], ["O", 0.7856, 0.3411, 0.51], ["O", 0.8546, 0.8065, 0.506], ["O", 0.1849, 0.1451, 0.7166], ["O", 0.4108, 0.6665, 0.7519], ["Tb", 0.2375, 0.3702, 0.4047], ["O", 0.6605, 0.0762, 0.8453], ["Tb", 0.3702, 0.582, 0.2936], ["O", 0.8109, 0.0724, 0.5109], ["Tb", 0.9689, 0.7074, 0.4595], ["O", 0.3645, 0.7206, 0.5287], ["Tb", 0.5909, 0.0002, 0.3902], ["O", 0.4669, 0.1905, 0.6419], ["Tb", 0.8896, 0.6524, 0.7561], ["Tb", 0.2901, 0.9989, 0.4135], ["Tb", 0.0091, 0.8963, 0.3203], ["O", 0.2165, 0.5496, 0.3594], ["Tb", 0.2633, 0.9019, 0.8097], ["O", 0.9185, 0.3803, 0.2781], ["H", 0.5367, 0.3516, 0.2063], ["H", 0.2052, 0.0794, 0.239], ["H", 0.5712, 0.0327, 0.1974], ["H", 0.185, 0.6352, 0.2146], ["H", 0.9924, 0.9101, 0.8268], ["H", 0.3543, 0.7743, 0.8958], ["H", 0.1641, 0.3567, 0.9081], ["H", 0.0512, 0.0438, 0.9169]]}, "structure_after_r2scan": {"lattice_angstrom": [[10.97, 0.0, 0.0], [-5.485, 9.5, 0.0], [0.0, 0.0, 23.554]], "sites_fractional": [["W", 0.2543, 0.7039, 0.0595], ["S", 0.9224, 0.3723, 0.9946], ["S", 0.9208, 0.3712, 0.1277], ["W", 0.4222, 0.0387, 0.0592], ["S", 0.0869, 0.7044, 0.9935], ["S", 0.0882, 0.7046, 0.1266], ["W", 0.2561, 0.2055, 0.0613], ["S", 0.9222, 0.8711, 0.9947], ["S", 0.9224, 0.8711, 0.1279], ["W", 0.423, 0.5397, 0.0601], ["S", 0.0904, 0.2063, 0.9959], ["S", 0.0892, 0.2052, 0.1286], ["W", 0.5893, 0.8714, 0.0593], ["S", 0.255, 0.5372, 0.9938], ["S", 0.2569, 0.5394, 0.1271], ["W", 0.5887, 0.3719, 0.0601], ["S", 0.2544, 0.039, 0.9935], ["S", 0.257, 0.038, 0.1272], ["W", 0.755, 0.7048, 0.0607], ["S", 0.4214, 0.3716, 0.9935], ["S", 0.4228, 0.374, 0.1267], ["W", 0.9236, 0.0386, 0.0613], ["S", 0.5895, 0.7048, 0.993], ["S", 0.5891, 0.7065, 0.1269], ["W", 0.7556, 0.2051, 0.06], ["S", 0.4219, 0.8712, 0.9928], ["S", 0.42, 0.8696, 0.125], ["W", 0.9206, 0.5377, 0.0607], ["S", 0.5895, 0.2061, 0.9927], ["S", 0.5891, 0.205, 0.1257], ["W", 0.089, 0.8719, 0.0606], ["S", 0.7552, 0.5386, 0.9936], ["S", 0.7542, 0.5378, 0.1276], ["W", 0.0888, 0.3718, 0.0614], ["S", 0.7584, 0.0394, 0.9934], ["S", 0.7554, 0.0375, 0.1267], ["O", 0.4937, 0.2623, 0.2339], ["Tb", 0.9594, 0.1506, 0.5782], ["O", 0.1638, 0.8158, 0.3434], ["Tb", 0.6022, 0.3829, 0.6774], ["O", 0.7768, 0.8548, 0.3599], ["O", 0.4588, 0.4685, 0.701], ["O", 0.2759, 0.0376, 0.5426], ["O", 0.777, 0.7369, 0.6946], ["O", 0.0656, 0.1809, 0.4916], ["Tb", 0.234, 0.8214, 0.5559], ["O", 0.5435, 0.8067, 0.4443], ["O", 0.8707, 0.3573, 0.8147], ["O", 0.0335, 0.9105, 0.415], ["O", 0.248, 0.3851, 0.8007], ["Tb", 0.648, 0.344, 0.4309], ["O", 0.6485, 0.4645, 0.7858], ["O", 0.2083, 0.0348, 0.2733], ["O", 0.1865, 0.7866, 0.4614], ["Tb", 0.9748, 0.2226, 0.2995], ["O", 0.6147, 0.374, 0.3387], ["Tb", 0.3026, 0.6826, 0.4323], ["O", 0.9285, 0.1345, 0.7827], ["Tb", 0.0076, 0.5663, 0.3283], ["Tb", 0.8463, 0.7488, 0.5975], ["Tb", 0.8874, 0.9803, 0.4445], ["O", 0.7039, 0.5651, 0.4367], ["Tb", 0.5383, 0.6908, 0.6724], ["O", 0.6224, 0.2172, 0.7358], ["Tb", 0.2362, 0.489, 0.5533], ["Tb", 0.3772, 0.2613, 0.3189], ["O", 0.9521, 0.1949, 0.6692], ["Tb", 0.1225, 0.5069, 0.8149], ["Tb", 0.6656, 0.241, 0.2841], ["O", 0.6433, 0.9225, 0.7079], ["Tb", 0.857, 0.1712, 0.8596], ["O", 0.2092, 0.2711, 0.5987], ["O", 0.4427, 0.8109, 0.3313], ["Tb", 0.8919, 0.9892, 0.7109], ["O", 0.4443, 0.0761, 0.3415], ["O", 0.1877, 0.8446, 0.6472], ["Tb", 0.8609, 0.4468, 0.5885], ["O", 0.5047, 0.0788, 0.4574], ["Tb", 0.5781, 0.8662, 0.5326], ["O", 0.3705, 0.9064, 0.7453], ["Tb", 0.5901, 0.5552, 0.5143], ["O", 0.0068, 0.8904, 0.7939], ["O", 0.3032, 0.5855, 0.6411], ["O", 0.4783, 0.9541, 0.5875], ["Tb", 0.2088, 0.3612, 0.6903], ["Tb", 0.8603, 0.3004, 0.7185], ["O", 0.5736, 0.6712, 0.2694], ["O", 0.5128, 0.3268, 0.5045], ["O", 0.3042, 0.7574, 0.8565], ["Tb", 0.2094, 0.0597, 0.6387], ["O", 0.7311, 0.1039, 0.3287], ["O", 0.982, 0.205, 0.3908], ["O", 0.8523, 0.4991, 0.6879], ["O", 0.875, 0.6664, 0.3121], ["O", 0.71, 0.2386, 0.6289], ["O", 0.1477, 0.4774, 0.4655], ["Tb", 0.22, 0.6904, 0.6999], ["Tb", 0.5358, 0.863, 0.7968], ["Tb", 0.5898, 0.2442, 0.8202], ["O", 0.8961, 0.4731, 0.4111], ["O", 0.089, 0.4584, 0.7247], ["O", 0.0053, 0.3709, 0.563], ["O", 0.9849, 0.6724, 0.5529], ["Tb", 0.2808, 0.2256, 0.5103], ["O", 0.4257, 0.479, 0.358], ["Tb", 0.4814, 0.5288, 0.7931], ["O", 0.2067, 0.6617, 0.2499], ["O", 0.0601, 0.3662, 0.8922], ["O", 0.622, 0.7366, 0.822], ["Tb", 0.6852, 0.8983, 0.2809], ["O", 0.9716, 0.9721, 0.6222], ["Tb", 0.5485, 0.1709, 0.5507], ["O", 0.3672, 0.4576, 0.4909], ["Tb", 0.1552, 0.1593, 0.8096], ["O", 0.6859, 0.5063, 0.5942], ["O", 0.9115, 0.0127, 0.2637], ["O", 0.2915, 0.1981, 0.4091], ["Tb", 0.9315, 0.314, 0.4672], ["O", 0.563, 0.0147, 0.2366], ["O", 0.3448, 0.1308, 0.8268], ["Tb", 0.3293, 0.8975, 0.2813], ["O", 0.6159, 0.7222, 0.5847], ["O", 0.9945, 0.0638, 0.8821], ["Tb", 0.6608, 0.6088, 0.3463], ["O", 0.084, 0.6812, 0.7773], ["Tb", 0.5257, 0.0398, 0.6749], ["O", 0.2096, 0.3203, 0.293], ["O", 0.7583, 0.3307, 0.5094], ["O", 0.8285, 0.7943, 0.5057], ["O", 0.1553, 0.1339, 0.718], ["O", 0.3855, 0.6598, 0.7522], ["Tb", 0.2153, 0.3603, 0.406], ["O", 0.6274, 0.0709, 0.8479], ["Tb", 0.3452, 0.5672, 0.2921], ["O", 0.7824, 0.0646, 0.5076], ["Tb", 0.9437, 0.6947, 0.4597], ["O", 0.3427, 0.7099, 0.527], ["Tb", 0.5749, 0.9847, 0.3923], ["O", 0.4414, 0.1814, 0.6403], ["Tb", 0.8601, 0.6391, 0.7562], ["Tb", 0.2715, 0.9869, 0.4143], ["Tb", 0.9905, 0.8885, 0.3206], ["O", 0.19, 0.534, 0.3578], ["Tb", 0.233, 0.8953, 0.8103], ["O", 0.8963, 0.3702, 0.2757], ["H", 0.5303, 0.3553, 0.2183], ["H", 0.1854, 0.0774, 0.2423], ["H", 0.5562, 0.0211, 0.1962], ["H", 0.1565, 0.6252, 0.2148], ["H", 0.954, 0.8977, 0.8258], ["H", 0.3327, 0.7684, 0.8958], ["H", 0.1283, 0.3465, 0.9089], ["H", 0.9958, 0.0153, 0.9158]]}, "definitions": "The barrier for holes is the channel's valence edge less the insulator's, and that for electrons is the insulator's conduction edge less the channel's. By our own rule, the glass's valence edge passes over one filled level for every 20 anions, which in oxides usually puts it 0.2 to 0.7 eV under the highest, and with nitrogen can put it further. Its conduction edge passes over up to as many empty levels that are spread over fewer than ten atoms.", "run_times": ["r²SCAN and HSE06 on the channel in our DFT code, 2 runs (3 to 12 atoms): 22 to 28 s each on 16 vCPUs (AMD EPYC, Intel Xeon).", "melt, quench and vibrations of the glass with PET-MAD, 6 runs (95 atoms): 2,027 to 2,539 s each on 4 vCPUs (AMD EPYC).", "r²SCAN relaxation of the glass in our DFT code, 6 runs (95 atoms): 109 to 561 s each on 16 vCPUs (AMD EPYC, Intel Xeon).", "levels of the glass in our DFT code, once with HSE06 and twice with dielectric-dependent PBE0, 6 runs (95 atoms): 208 to 405 s each on 16 vCPUs (AMD EPYC).", "melt and quench of the film with PET-MAD, 16 runs (117 atoms): 1,512 to 6,710 s each on 4 vCPUs (AMD EPYC).", "relaxation of the sheet on the film with PET-MAD and D3, 16 runs (153 atoms): 226 to 657 s each on 4 vCPUs (AMD EPYC, Intel Xeon).", "r²SCAN+rVV10 relaxation of the stack in our DFT code, 16 runs (153 atoms): 69 to 399 s each on 16 vCPUs (AMD EPYC, Intel Xeon)."]}